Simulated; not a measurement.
{"formula": "Rb2Pb2AsP", "space_group": "P3m1", "property": "refractive index and optical absorption", "method": {"name": "r²SCAN with spin–orbit coupling, by independent particles, with the shift that would give HSE06's gap without the coupling, and without excitons, local fields or phonons", "program": "dft", "known_error": "In our tests it missed 15 measured gaps of compounds of Tl, Pb or Bi by 0.4 eV on average, mostly too low, and eight refractive indices were 4% too high."}, "notes": ["Each transition is smeared by 0.1 eV, which limits how well an onset is placed.", "The remaining notes are on the crystal's structure and ground state.", "Without spin–orbit coupling, the gap in r²SCAN+rVV10 of a compound of Pb, Bi or Po can be far wider than the real one, as it is in PbTe and Bi₂Te₃.", "With spin–orbit coupling a gap in r²SCAN+rVV10 is usually too narrow, so it needn't be nearer the real one than the gap without."], "caution": "Some of these results are doubtful; see the notes after them.", "values": {"refractive_index_at_long_wavelengths": 3.24, "electronic_permittivity": 10.5, "refractive_index_at_589_nm": 3.61, "refractive_index_at_589_nm_by_polarisation": {"across c": 3.95, "along c": 2.82}, "birefringence_at_long_wavelengths": 0.557, "birefringence_at_589_nm": 1.131, "abbe_number": null, "onset_of_direct_absorption_at_1_per_μm_eV": 0.66, "onset_above_band_gap_eV": 0.08, "onset_of_direct_absorption_at_10_per_μm_eV": 1.66, "direct_absorption_at_589_nm_per_μm": 22, "efficiency_of_an_ideal_solar_cell_0.5_μm_thick_by_direct_absorption_percent": 16.8}, "structure": {"cell": {"a": 4.242, "c": 12.967}, "sites": [["Rb", "1a", 0, 0, 0], ["Rb", "1b", "1/3", "2/3", 0.4932], ["Pb", "1c", "2/3", "1/3", 0.269], ["Pb", "1c", "2/3", "1/3", 0.7743], ["As", "1a", 0, 0, 0.6688], ["P", "1b", "1/3", "2/3", 0.1707]], "relaxed_in": "r²SCAN+rVV10", "starting_structure": "a calculated one from the Open Quantum Materials Database"}, "ground_state": {"method": "r²SCAN+rVV10", "program": "dft", "energy_above_hull_meV_per_atom": 15, "magnetic_order": "none"}, "notes_on_the_results": {"notes": ["Every transition is moved up by 0.11 eV, which without the coupling would make the least direct gap 0.93 eV, as in HSE06. The coupling narrows r²SCAN's least direct gap by 0.26 eV, to 0.55 eV, which the shift makes 0.66 eV. It narrows r²SCAN's band gap by 0.18 eV, and the same change turns the 0.76 eV in HSE06 into 0.58 eV.", "Up to 8 eV, the mean ε₂, smoothed by 0.1 eV, has a peak of 14 at 3.5 eV.", "Light of 589 nm lies above the direct gap, so the index there is the real part of a complex one, which we haven't tested and which can change fast with the wavelength. The mean index doesn't rise from 656 nm to 486, where it is 3.67 and 3.45, so it has no Abbe number.", "Sunlight (AM1.5G) offers 63.1 mA/cm² above the band gap of 0.58 eV, of which a film 500 nm thick on a mirror, with no reflection at its front, absorbs 58.3 by direct transitions. With only the radiative loss of a perfect absorber with that gap, a film's efficiency would be 16.8%.", "Without the coupling, by the same functional and shift, absorption would reach 1 per μm at 0.93 eV, which is 0.17 eV above its band gap of 0.76 eV; at 589 nm the absorption would be 18 per μm and the index 3.78; a film's efficiency would be 22.1%.", "The coupling could be strong enough here to have inverted the bands, which this crystal's symmetry wouldn't show. If it has, this isn't an ordinary insulator's spectrum."]}, "run_times": {"this_property": ["r²SCAN single point, 2 runs (6 atoms): 10 s (54 k-points) and 10 s (225 k-points) on 4 vCPUs (Intel Xeon).", "r²SCAN single point with band energies, 4 runs (6 atoms, 144 k-points): from 15 s (bands at 21 k-points) to 40 s (bands at 123 k-points) on 4 vCPUs (Intel Xeon), summing to 90 s.", "HSE06 single point with band energies (6 atoms, 144 k-points, bands at 4 k-points): 87 s on 16 vCPUs (Intel Xeon).", "r²SCAN+SOC single point with band energies (6 atoms, 144 k-points, with a search for the band edges over many further k-points): 29 s on 16 vCPUs (AMD EPYC).", "r²SCAN+SOC ground state and band symmetries (6 atoms, 72 k-points): 40 s on 16 vCPUs (Intel Xeon).", "r²SCAN+SOC single point with independent-particle optics (6 atoms, 144 k-points, 9,216-point k-mesh for the optics, 138 bands): 9.4 min on 16 vCPUs (Intel Xeon).", "r²SCAN single point with independent-particle optics (6 atoms, 144 k-points, 9,216-point k-mesh for the optics, 69 bands): 1.8 min on 16 vCPUs (Intel Xeon).", "r²SCAN single point with independent-particle optics (6 atoms, 225 k-points, 69 bands, k·p interpolation between the k-points): 37 s on 4 vCPUs (Intel Xeon).", "Together these used 3.8 vCPU-hours."]}}